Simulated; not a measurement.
{"formula": "BaSrAu2P2", "space_group": "P-3m1", "property": "relaxed structure and formation energy", "method": {"name": "r²SCAN", "program": "dft", "known_error": "On compounds other than oxides and halides in our tests, it missed measured formation enthalpies by 0.06 eV per atom and volumes by 1.6% on average. Its competing phases and elements may have used one too. Put on one zero, their energies agreed within 0.13 meV per atom in nine of ten, but about one magnetic run in fifty ended in another state."}, "notes": ["A learned potential took the relaxation's first steps, and DFT finished it. No distortion of lower symmetry was looked for, except any that an order of spins or orbitals brings, so the crystal may be unstable against one.", "The values with spin–orbit coupling rest on a further run, with no atom moved. All the others leave it out.", "The hull is built from a list of measured and predicted phases of these elements, in the same method. Most of those were relaxed by a learned potential and then loosely by DFT, which in a few left the potential's cell as it was.", "In our tests the cohesive energies of 22 transition metals missed by 0.4 eV per atom on average, and a compound carries its elements' errors in proportion.", "The states at the Fermi level are averaged over about 0.1 eV.", "Our list of phases has no other structure of this formula, so none was compared."], "structure": {"cell": {"a": 4.387, "c": 8.793}, "sites": [["Ba", "1a", 0, 0, 0], ["Sr", "1b", 0, 0, 0.5], ["Au", "2d", "1/3", "2/3", 0.2638], ["P", "2d", "1/3", "2/3", 0.7403]], "relaxed_in": "r²SCAN", "before_relaxation": {"source": "a calculated one from the Open Quantum Materials Database", "space_group": "P-3m1", "cell": {"a": 4.416, "c": 8.869}, "sites": [["Ba", "1a", 0, 0, 0], ["Sr", "1b", 0, 0, 0.5], ["Au", "2d", "1/3", "2/3", 0.2642], ["P", "2d", "1/3", "2/3", 0.7407]]}}, "values": {"formation_energy_eV_per_atom": -1.046, "energy_above_hull_meV_per_atom": 1, "cohesive_energy_eV_per_atom": 3.95, "band_gap_eV": 0.0, "states_at_fermi_level_per_eV_per_atom": 0.08, "unenhanced_sommerfeld_coefficient_mJ_per_K2_per_mol_of_atoms": 0.18, "density_g_per_cm3": 7.71, "volume_Å3_per_atom": 24.42, "magnetic_order": "none", "formation_energy_with_spin_orbit_eV_per_atom": -1.054, "band_gap_with_spin_orbit_eV": 0.0, "states_at_fermi_level_with_spin_orbit_per_eV_per_atom": 0.07, "dimensions_of_bonding": 3, "is_polar": false, "nearest_neighbours_Å": {"Au–P": 2.53, "Sr–Au": 3.28, "Ba–P": 3.41}, "neighbours": {"Ba": "6 P at 3.41 Å [BaP₆ octahedron, angles 80 to 100°]", "Sr": "6 Au at 3.28 Å and 6 P at 3.30 Å [SrP₆ octahedron, angles 83 to 97°]", "Au": "3 P at 2.53 Å and 3 Sr at 3.28 Å [AuP₃ trigonal plane]", "P": "3 Au at 2.53 Å, 3 Sr at 3.30 Å and 3 Ba at 3.41 Å"}, "shortest_distances_of_other_pairs_Å": {"Ba–Au": 3.43}, "lowest_mixture_of_other_formulas": [{"formula": "BaAuP", "space_group": "P6_3/mmc", "share_of_atoms": 0.5, "formation_energy_eV_per_atom": -1.042, "structure_is_from": "the Materials Project"}, {"formula": "SrAuP", "space_group": "P6_3/mmc", "share_of_atoms": 0.5, "formation_energy_eV_per_atom": -1.051, "structure_is_from": "the Materials Project"}], "energy_above_that_mixture_meV_per_atom": 1}, "notes_on_the_results": {"notes": ["Through its 6 P, Ba shares faces with 2 Sr, edges with 6 Ba and 6 Au, and corners with 12 Sr and 6 Au. Through its 6 P, Sr shares faces with 2 Ba, edges with 6 Sr and 6 Au, and corners with 12 Ba and 6 Au. Through its 3 P, Au shares edges with 3 Ba and 3 Sr, and corners with 3 Ba, 3 Sr and 6 Au (Au–P–Au 120°).", "The formation energy is relative to bcc Ba, fcc Sr (ferromagnetic in r²SCAN, unlike the real metal; the moments lower that metal by about 8 meV per Sr atom), fcc Au and black P (measured enthalpies usually start from red P or else from white P, which lies higher).", "The relaxed crystal is itself among the listed phases, one from OQMD.", "No lower state came from starting with parallel spins.", "It has no gap, as the valence and conduction bands overlap, by at least 0.30 eV.", "With spin–orbit coupling it has no gap, as the valence and conduction bands overlap by at least 0.29 eV. Without it there is none, as they overlap by at least 0.30 eV. The two overlaps come from different k-points, so a change in them needn't all be the coupling's."]}, "run_times": {"relaxation_and_ground_state": ["The learned potential PET-MAD, first guess at the structure, which DFT may not use (6 atoms): 10 s on 4 vCPUs (AMD EPYC).", "r²SCAN single point, 5 runs (6 atoms): from 5 s (81 k-points, spin-polarised) to 11 s (726 k-points) on 4 vCPUs (AMD EPYC), summing to 35 s.", "r²SCAN relaxation (6 atoms, 375 k-points, 4 steps): 12 s on 4 vCPUs (AMD EPYC).", "r²SCAN single point with band energies, 3 runs (6 atoms, 405 k-points): from 9 s (bands at 14 k-points) to 15 s (bands at 208 k-points) on 4 vCPUs (AMD EPYC), summing to 34 s.", "r²SCAN single point with band energies (6 atoms, 405 k-points, bands at 583 k-points): 12 s on 16 vCPUs (AMD EPYC).", "r²SCAN single point with density of states (6 atoms, 196 k-points, 1,568-point k-mesh for the density of states): 16 s on 4 vCPUs (AMD EPYC).", "r²SCAN+SOC single point with density of states (6 atoms, 196 k-points, 1,568-point k-mesh for the density of states): 20 s on 16 vCPUs (AMD EPYC).", "r²SCAN+SOC single point with band energies (6 atoms, 196 k-points, bands at 10 k-points): 17 s on 16 vCPUs (AMD EPYC).", "Together these used 20 vCPU-minutes."]}}